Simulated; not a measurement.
{"formula": "Ba14Ir3Au6", "space_group": "P3m1", "property": "relaxed structure and formation energy", "method": {"name": "r²SCAN", "program": "our DFT code", "known_error": "On alloys and other crystals with few anions or none in our tests, it missed measured formation enthalpies by 0.05 eV per atom and volumes by 1.5% on average. Its competing phases and elements may have used any of our builds. Put on one zero, their energies agreed within 0.13 meV per atom in nine of ten, but about one magnetic run in fifty ended in another state."}, "notes": ["A learned potential took the relaxation's first steps, and DFT finished it. No distortion of lower symmetry was looked for, except any that an order of spins or orbitals brings, so the crystal may be unstable against one.", "The values with spin–orbit coupling rest on a further run, with no atom moved. All the others leave it out. In our tests on six compounds, our DFT code and VASP differed by 0.01 eV per atom on average in the coupling's effect on the formation energy.", "The hull is built from a list of measured and predicted phases of these elements, in the same method. Most of those were relaxed by a learned potential and then loosely by DFT, which in a few left the potential's cell as it was.", "In our tests the cohesive energies of 22 transition metals missed by 0.4 eV per atom on average, and a compound carries its elements' errors in proportion.", "The states at the Fermi level are averaged over about 0.1 eV.", "A label such as Ba1 counts that element's sites, in the structure's order.", "The formation energy is relative to bcc Ba, fcc Ir and fcc Au.", "Our list of phases has no other structure of this formula, so none was compared."], "structure": {"cell": {"a": 11.382, "c": 7.927}, "sites": [["Ba", "1a", 0, 0, 0], ["Ba", "1b", "1/3", "2/3", 0.4895], ["Ba", "3d", 0.1223, 0.8777, 0.5524], ["Ba", "3d", 0.2106, 0.7894, 0.0398], ["Ba", "3d", 0.5439, 0.4561, 0.701], ["Ba", "3d", 0.7935, 0.2065, 0.2374], ["Ir", "1a", 0, 0, 0.3579], ["Ir", "1b", "1/3", "2/3", 0.8482], ["Ir", "1c", "2/3", "1/3", 0.4662], ["Au", "3d", 0.4783, 0.5217, 0.3082], ["Au", "3d", 0.8535, 0.1465, 0.8213]], "relaxed_in": "r²SCAN", "before_relaxation": {"source": "a calculated one from the Alexandria database", "space_group": "P3m1", "cell": {"a": 11.5, "c": 8.024}, "sites": [["Ba", "1a", 0, 0, 0], ["Ba", "1b", "1/3", "2/3", 0.4896], ["Ba", "3d", 0.1235, 0.8765, 0.5605], ["Ba", "3d", 0.2094, 0.7906, 0.0482], ["Ba", "3d", 0.5428, 0.4572, 0.709], ["Ba", "3d", 0.7948, 0.2052, 0.2451], ["Ir", "1a", 0, 0, 0.3613], ["Ir", "1b", "1/3", "2/3", 0.8516], ["Ir", "1c", "2/3", "1/3", 0.4719], ["Au", "3d", 0.4794, 0.5206, 0.3133], ["Au", "3d", 0.8523, 0.1477, 0.8264]]}}, "values": {"formation_energy_eV_per_atom": -0.478, "energy_above_hull_meV_per_atom": 48, "cohesive_energy_eV_per_atom": 3.54, "band_gap_eV": 0.0, "states_at_fermi_level_per_eV_per_atom": 0.59, "unenhanced_sommerfeld_coefficient_mJ_per_K2_per_mol_of_atoms": 1.39, "density_g_per_cm3": 6.87, "volume_Å3_per_atom": 38.67, "magnetic_order": "none", "formation_energy_with_spin_orbit_eV_per_atom": -0.456, "band_gap_with_spin_orbit_eV": 0.0, "states_at_fermi_level_with_spin_orbit_per_eV_per_atom": 0.61, "dimensions_of_bonding": 3, "is_polar": true, "nearest_neighbours_Å": {"Ba–Ir": 2.84, "Ba–Au": 3.2}, "neighbours": {"Ba1, Ba2, Ba5 and Ba6": "1 Ir at 2.84 to 3.09 Å and 3 Au at 3.20 to 3.50 Å", "Ba3": "1 Ir at 2.86 Å and 2 Au at 3.43 Å", "Ba4": "1 Ir at 2.86 Å and 4 Au (2 at 3.41 and 2 at 4.07 Å)", "Ir1 and Ir2": "4 Ba at 2.84 to 2.86 Å", "Ir3": "6 Ba (3 at 3.05 and 3 at 3.09 Å) [octahedron]", "Au1": "6 Ba at 3.20 to 3.41 Å", "Au2": "8 Ba (6 at 3.22 to 3.50 and 2 at 4.07 Å)"}, "shortest_distances_of_other_pairs_Å": {"Ir–Au": 3.92}, "lowest_mixture_of_other_formulas": [{"formula": "BaAu", "space_group": "Pnma", "share_of_atoms": 0.522, "formation_energy_eV_per_atom": -0.789, "structure_is_from": "the Materials Project"}, {"formula": "Ba4Ir", "space_group": "Cmmm", "share_of_atoms": 0.348, "formation_energy_eV_per_atom": -0.211, "structure_is_from": "OQMD"}, {"formula": "Ba8Ir7", "space_group": "P-6m2", "share_of_atoms": 0.13, "formation_energy_eV_per_atom": -0.312, "structure_is_from": "our own calculations"}], "energy_above_that_mixture_meV_per_atom": 48}, "notes_on_the_results": {"notes": ["No lower state came from starting with parallel spins."]}, "run_times": {"relaxation_and_ground_state": ["The learned potential PET-MAD, first guess at the structure, which DFT may not use (23 atoms): 14 s on 4 vCPUs (Intel Xeon).", "Our DFT code, r²SCAN single point, 2 runs (23 atoms): 69 s (36 k-points, light settings) and 94 s (12 k-points, spin-polarised) on 4 vCPUs (Intel Xeon).", "Our DFT code, r²SCAN single point, 2 runs (23 atoms, 36 k-points, spin-polarised, light settings): 28 to 37 s each on 16 vCPUs (Intel Xeon).", "Our DFT code, r²SCAN relaxation, 2 runs (23 atoms): 55 s (144 k-points, 2 steps) and 1.8 min (60 k-points, 6 steps) on 16 vCPUs (Intel Xeon).", "Our DFT code, r²SCAN single point with band energies (23 atoms, 60 k-points, bands at 49 k-points): 78 s on 16 vCPUs (Intel Xeon).", "Our DFT code, r²SCAN single point with density of states (23 atoms, 36 k-points, 288-point k-mesh for the density of states): 59 s on 16 vCPUs (Intel Xeon).", "Our DFT code, r²SCAN+SOC single point with density of states (23 atoms, 36 k-points, 288-point k-mesh for the density of states): 5.0 min on 16 vCPUs (Intel Xeon).", "Together these used 3.1 vCPU-hours."]}}